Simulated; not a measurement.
{"formula": "RbZn(HSeO3)2Cl", "space_group": "P2/c", "property": "band gap under pressure", "method": {"name": "r²SCAN, from cells of slightly less and more volume with the shape and atoms relaxed, at 0 K", "program": "dft", "known_error": "In our tests of r²SCAN on nine mostly stiff crystals without moments, the gap's dE/d ln V was on average 1.0 eV from the measured one and its dE/dP 7 meV per GPa, though a soft crystal's error per GPa can be many times that."}, "notes": ["The remaining notes are on the crystal's structure and ground state.", "The gap in r²SCAN is typically 20 to 30% too narrow, by our tests."], "caution": "Some of these results are doubtful; see the notes after them.", "structure": {"cell": {"a": 6.426, "b": 6.157, "c": 10.733, "beta": 103.28}, "sites": [["Rb", "2e", 0, 0.1628, 0.25], ["Zn", "2f", 0.5, 0.5605, 0.25], ["H", "4g", 0.0687, 0.341, 0.589], ["Se", "4g", 0.2954, 0.311, 0.9886], ["Cl", "2f", 0.5, 0.9338, 0.25], ["O", "4g", 0.0326, 0.2155, 0.926], ["O", "4g", 0.2463, 0.4523, 0.1157], ["O", "4g", 0.3135, 0.491, 0.3835]], "relaxed_in": "r²SCAN", "starting_structure": "a measured one from the Crystallography Open Database"}, "values": {"gap_slope_with_pressure_meV_per_GPa": -9.3, "gap_slope_with_log_volume_eV": 0.23, "least_direct_gap_slope_with_log_volume_eV": 0.24, "hydrostatic_bulk_modulus_GPa": 24.2}, "ground_state": {"method": "r²SCAN", "program": "dft", "energy_above_hull_meV_per_atom": 0, "band_gap_eV": 4.93, "magnetic_order": "none"}, "notes_on_the_results": {"notes": ["With 2% less and more volume (steps of 0.02 in ln V), and the shape and atoms relaxed, the pressure changes by +0.52 and −0.45 GPa, which is a bulk modulus of 24.2 GPa. Each 1% of volume changes a by 0.26%, b by 0.66% and c by 0.09%, and the angles too.", "The r²SCAN gap changes by −5 meV when squeezed and by +4 meV when stretched, so dE/d ln V is 0.23 eV and dE/dP is −9.3 meV per GPa.", "The least direct gap changes by −6 meV when squeezed and by +4 meV when stretched, so its dE/d ln V is 0.24 eV and its dE/dP is −9.7 meV per GPa.", "A slope of under 1 eV in the volume is within the method's error, so even its sign is unsure."]}, "run_times": {"this_property": ["r²SCAN relaxation in a fixed cell, 7 runs (26 atoms, 90 k-points): from 20 s (4 steps) to 42 s (7 steps) on 16 vCPUs (AMD EPYC), summing to 3.6 min.", "r²SCAN single point with band energies, 3 runs (26 atoms, 24 k-points, bands at 37 k-points): 10 to 11 s each on 16 vCPUs (AMD EPYC), summing to 31 s.", "Together these used 66 vCPU-minutes."]}}